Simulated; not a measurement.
{"formula": "Mg3V2O8", "space_group": "R-3m", "property": "refractive index and optical absorption", "method": {"name": "r²SCAN by independent particles, moved to HSE06's gap, without excitons, local fields, phonons or spin–orbit coupling", "program": "dft", "known_error": "In our tests on 54 crystals with direct gaps over 1.2 eV, it missed the refractive index measured below the gap by 3% on average, while Abbe numbers were about a quarter too high, and absorption near the edge was often only half the measured."}, "notes": ["The onsets share the error of HSE06's gap. In our tests on 35 oxides of early transition metals to which it gave over 4 eV, HSE06's gap was always wider than the measured one, mostly an edge of absorption, by 1.0 eV on average.", "The remaining notes are on the crystal's structure and ground state.", "In our tests on thirteen oxides of pentavalent V, the gap in r²SCAN was from 13% narrower than the measured one to 30% wider, and more often wider."], "caution": "The crystal's structure or ground state is in some doubt; see the notes after the results.", "values": {"refractive_index_at_long_wavelengths": 1.98, "electronic_permittivity": 3.91, "refractive_index_at_589_nm": 2.03, "refractive_index_at_589_nm_by_polarisation": {"across c": 2.06, "along c": 1.96}, "birefringence_at_long_wavelengths": 0.088, "birefringence_at_589_nm": 0.096, "abbe_number": 28, "onset_of_direct_absorption_at_1_per_μm_eV": 5.16, "onset_above_band_gap_eV": 0.19, "onset_of_direct_absorption_at_10_per_μm_eV": 5.3, "direct_absorption_at_589_nm_per_μm": 0, "efficiency_of_an_ideal_solar_cell_0.5_μm_thick_by_direct_absorption_percent": 0.0}, "structure": {"cell": {"a": 5.992, "c": 13.728}, "sites": [["Mg", "9d", 0.5, 0, 0.5], ["V", "6c", 0, 0, 0.3759], ["O", "6c", 0, 0, 0.2445], ["O", "18h", 0.154, 0.846, 0.5824]], "relaxed_in": "r²SCAN", "starting_structure": "a calculated one from the Materials Project"}, "ground_state": {"method": "r²SCAN", "program": "dft", "energy_above_hull_meV_per_atom": 19, "magnetic_order": "none"}, "notes_on_the_results": {"notes": ["Every transition is moved up by 1.27 eV, which makes the least direct gap 5.00 eV, as in HSE06. The band gap in HSE06 is 4.98 eV, and without phonons nothing is absorbed between the two.", "The transition across r²SCAN's least direct gap, at Γ, is forbidden or nearly so: its Kane energy 2|p|²/m is under 0.01 eV. The first transition at that point whose mean Kane energy is 1 eV or more lies 0.21 eV higher.", "The polarisations' onsets lie close together: their spread, from where one reaches 1 per μm to where all do, is 0.07 eV.", "Up to 12 eV, the mean ε₂, smoothed, has peaks of 6.0 at 5.7 eV, 4.7 at 7.7 eV and 6.3 at 8.9 eV.", "The remaining notes are on the crystal's structure and ground state.", "The crystal lies 19 meV per atom above another structure of this formula, one from the Materials Project in space group Cmce."]}, "run_times": {"this_property": ["HSE06 single point with band energies (13 atoms, 50 k-points, bands at 4 k-points): 18 s on 16 vCPUs (AMD EPYC).", "r²SCAN single point with independent-particle optics, 2 runs (13 atoms, 5×5×5 k-mesh): 7 s (1 k-point for the optics, 31 empty bands) and 2.0 min (44 empty bands) on 4 vCPUs (AMD EPYC).", "Together these used 13 vCPU-minutes."]}}